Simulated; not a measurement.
{"what": "the O 1s, Ti 2p and N 1s XPS lines at a defect", "defect": "O in place of N", "place": "4.2 Å inside the electrode from interface 2", "stack": "amorphous SiO₂ between TiN(001) electrodes with 1.7 more O per nm²", "series": ["XPS lines: O in place of N, in a stack of amorphous SiO₂ between TiN(001) electrodes with 1.7 more O per nm², by its depth"], "model": "The clean cell has 266 atoms and an area of 116 Å², with sides of 10.8 and 10.8 Å. It repeats the electrode and the oxide with no vacuum, so it's a shorted capacitor with two interfaces, whose outer planes of metal are 20.8 Å apart. The electrode is 5 atomic planes of rock-salt TiN(001). It has r²SCAN's lattice. The oxide has 2 O atoms beyond its formula for each interface. The learned potential PET-MAD melted the oxide and cooled it over 19 ps to its bulk's density, with springs that kept the electrode whole, the silica fully bonded and the layers from mixing. r²SCAN took the lowest of 2 such stacks, tried 14 local disturbances on it (none of the last round lowered it by over 0.06 eV), and relaxed its atoms and period. It is one model, and a real interface has many structures. A barrier comes from a straight line through the oxide's inner potentials, extended towards the metal, though in a glass they can bend. ", "method": "XPS binding energies by ΔSCF in VASP 6.6.1, with plane waves to 420 eV and PAW potentials, in the meta-GGA r²SCAN, the meta-GGA LAK and the GGA PBEsol, each self-consistent. A binding energy is the total energy with one core electron taken from one atom, less the ground state's, with the atoms held. The valence electrons relax about the hole. The hole is spherical and has no spin, and the other core electrons are frozen, so there are no multiplets, spin–orbit splittings, satellites or widths. The structures were relaxed beforehand in our DFT code's r²SCAN. The runs have the one k-point (¼, ¼, 0), 0.2 eV of Gaussian smearing and no spin. The electron goes to the Fermi level, so the cell stays neutral. The hole's periodic images are removed by this study's own model of a Gaussian charge between grounded plates, with the oxide's calculated optical permittivity. The metal's electrons screen the hole, partly on its own atom, whose gain is counted in the bands within about 1 eV of the Fermi level. Holes are made only in the metal and within about 5.5 Å of it, since in so small a cell a further one and its images can pull the oxide's conduction band down to the Fermi level. The defect has the lowest form that a search found near its site, from starts that were built by rule or proposed by learned potentials. It's named as it was built, and its bonds show what it became. Only a few of the added and near atoms have a hole. Most near ones were picked for a bond to an added atom or for the largest change of their potential in our DFT code, so they aren't typical. The Fermi level sets its charge. Its own images are removed by that model too, with the static permittivity and a charge that is fitted to the far atoms' levels. The PAW files are N, O, Si_GW and Ti_sv. Where mixing didn't settle, a run went on by direct minimisation, and any error from FEXCP is that first try's.", "known_errors": "Against measurements, this study's HSE06 values (r²SCAN's at metals) were off on average by 0.32 eV (28.4%) in 55 shifts of atoms at interfaces or defects (with the right sign in 50 of the 51 of 0.3 eV or more), 0.33 eV (12.1%) in 16 shifts between layers (with the right sign in 16 of the 16 of 0.3 eV or more) and 0.42 eV (42% of a typical shift of 1 eV) in 38 lines counted from another element's or from a metal's Fermi level. Our marks are 25% with nine right signs in ten for each of the first two groups, and 0.5 eV for the third. By those, the first misses. Without GeO₂'s values, whose miss led us to change Ge's PAW file, the first group was 0.29 eV (26.6%) off, and the first misses. 49 more measured values have no calculated one. A measured peak's assignment to a bonding is itself often inferred, and some were measured on another shell, as Ga's and Ge's 3d. Of the shifts in the first two groups, O's 12 were 0.50 eV (32.1%) off. As a test of the frozen core, HSE06's shifts between gas molecules were set against all-electron ΔSCF in PySCF: O 1s was, on average over 15 shifts, 0.02 eV (1%) off; Ti 2p was, in one shift, 0.29 eV (7%) too large; N 1s was, on average over 5 shifts, 0.07 eV (2%) off. The oxide's binding energies include this model's interface dipole, and are probably too high: against 18 measurements, such stacks' barriers for electrons in our DFT code's HSE06 were 0.8 eV off on average (25%) with oxidised interfaces and 1.3 eV (42%) with stoichiometric ones, mostly too low. In r²SCAN, in two stacks on Ru, a 4 × 4 mesh of k-points lowered the metal's line by 0.12 to 0.13 eV, which can be most of a metal atom's shift, and six of the oxide's by up to 0.06 eV (6% of a shift of 1 eV). In four stacks, twice the area moved eight of the oxide's lines by −0.07 to +0.12 eV. It raised most those whose hole draws part of an electron into the oxide, as happens where the barrier is low. ", "conventions": "A shift is positive where the binding energy is higher, and counts from a layer's mean line in the clean stack: O 1s from that of the amorphous SiO₂ and Ti 2p and N 1s from that of the electrode. A mean line is that of the layer's regular inner atoms, with their mean initial state and the mean screening of up to three of them. In the oxide they are those 3 to 5.5 Å from the metal, which screens them more than it would a thick film, and so unevenly that this zero is uncertain by a few tenths of an eV. A shift's initial-state part is that of the core's Kohn–Sham level in the ground state, and its final-state part is the rest, which comes from how the hole is screened. Each binding energy is calculated as a difference from the same line in a gas, and put on an absolute scale by the measured O 1s at 539.9 eV in H₂O (as given in Huang, J. Chem. Theory Comput., 20, 7990, 2024), Ti 2p₃/₂ at 465.4 eV in TiCl₄ (as given in Kahk, Faraday Discuss., 236, 364, 2022) and N 1s at 405.56 eV in NH₃ (as given in Huang, J. Chem. Theory Comput., 20, 7990, 2024). A shift uses no measured value. Bader charges are our DFT code's, in r²SCAN, without the hole. Atoms keep their numbers in the clean stack. A depth counts from the plane that divides two layers, which an interface's own atoms can lie on either side of. Added atoms follow the last. A change is an atom's binding energy with the defect, less its own in the clean stack. Places in Å count from the defect's centre, with z across the layers.", "mean_lines_of_the_clean_stack": [{"line": "Ti 2p", "layer": "electrode", "inner_atoms": 13, "of_which_a_hole_counts_in_the_mean": 1, "shift_eV": "the zero", "Ti 2p₃/₂ binding energy from the Fermi level, eV": {"r²SCAN": 455.09, "LAK": 454.97, "PBEsol": 455.55}, "standard_deviation_of_their_initial_state_shifts_in_PBEsol_eV": 0.05}, {"line": "N 1s", "layer": "electrode", "inner_atoms": 13, "of_which_a_hole_counts_in_the_mean": 1, "shift_eV": "the zero", "N 1s binding energy from the Fermi level, eV": {"r²SCAN": 397.22, "LAK": 397.17, "PBEsol": 397.44}, "standard_deviation_of_their_initial_state_shifts_in_PBEsol_eV": 0.04}, {"line": "O 1s", "layer": "amorphous SiO₂", "inner_atoms": 26, "of_which_a_hole_counts_in_the_mean": 3, "shift_eV": "the zero", "O 1s binding energy from the Fermi level, eV": {"r²SCAN": 532.74, "LAK": 532.86, "PBEsol": 532.63}, "standard_deviation_of_their_initial_state_shifts_in_PBEsol_eV": 0.2, "part of the line that is screening by the other layers, in the continuum model, eV": -0.71}], "the_same_atoms_in_the_clean_stack": [{"atom": "Ti66", "place": "4.2 Å into the electrode from the electrode's outer plane at interface 2", "bonds_angstrom": {"N62": 2.101, "N56": 2.105, "N61": 2.126, "N55": 2.13, "N32": 2.136, "N84": 2.188}, "bader_charge": 1.78, "Ti 2p shift, eV": {"r²SCAN": -0.16, "LAK": -0.16, "PBEsol": -0.14}, "parts_of_PBEsol's_shift_eV": {"initial_state": -0.12, "final_state": -0.02}, "Ti 2p₃/₂ binding energy from the Fermi level, eV": {"r²SCAN": 454.94, "LAK": 454.81, "PBEsol": 455.4}}, {"atom": "N60", "place": "4.2 Å into the electrode from the electrode's outer plane at interface 1", "bonds_angstrom": {"Ti94": 2.034, "Ti42": 2.112, "Ti65": 2.127, "Ti64": 2.133, "Ti71": 2.136, "Ti72": 2.137}, "bader_charge": -1.83, "N 1s shift, eV": {"r²SCAN": 0.06, "LAK": 0.05, "PBEsol": 0.07}, "parts_of_PBEsol's_shift_eV": {"initial_state": 0.06, "final_state": 0.01}, "N 1s binding energy from the Fermi level, eV": {"r²SCAN": 397.28, "LAK": 397.22, "PBEsol": 397.51}}], "with_the_defect": [{"place": "4.2 Å into the electrode from the electrode's outer plane at interface 2", "new_bonds_angstrom": {"Ti43–O267": 2.16, "Ti65–O267": 2.19, "Ti66–O267": 2.17, "Ti72–O267": 2.21, "Ti73–O267": 2.2, "Ti95–O267": 2.27}, "atoms_with_a_hole": [{"atom": "O267", "which": "added", "place": "4.2 Å into the electrode from the electrode's outer plane at interface 2", "bonds_angstrom": {"Ti43": 2.155, "Ti66": 2.174, "Ti65": 2.187, "Ti73": 2.203, "Ti72": 2.213, "Ti95": 2.274}, "bader_charge": -1.46, "O 1s shift, eV": {"r²SCAN": -1.19, "LAK": -1.31, "PBEsol": -1.03}, "parts_of_PBEsol's_shift_eV": {"initial_state": 1.16, "final_state": -2.19}, "O 1s binding energy from the Fermi level, eV": {"r²SCAN": 531.55, "LAK": 531.54, "PBEsol": 531.6}}, {"atom": "Ti66", "which": "bonded to the added O", "place": "4.2 Å into the electrode from the electrode's outer plane at interface 2", "bonds_angstrom": {"N56": 2.05, "N62": 2.102, "N55": 2.119, "N32": 2.125, "O267": 2.174, "N84": 2.192}, "bader_charge": 1.79, "Ti 2p shift, eV": {"r²SCAN": -0.13, "LAK": -0.14, "PBEsol": -0.11}, "parts_of_PBEsol's_shift_eV": {"initial_state": -0.03, "final_state": -0.08}, "Ti 2p₃/₂ binding energy from the Fermi level, eV": {"r²SCAN": 454.97, "LAK": 454.83, "PBEsol": 455.44}, "change_eV": {"r²SCAN": 0.03, "LAK": 0.02, "PBEsol": 0.04}, "parts_of_PBEsol's_change_eV": {"initial_state": 0.09, "final_state": -0.05}}, {"atom": "N60", "which": "3.0 Å from the defect's centre", "place": "4.2 Å into the electrode from the electrode's outer plane at interface 1", "bonds_angstrom": {"Ti94": 2.015, "Ti42": 2.1, "Ti65": 2.12, "Ti72": 2.137, "Ti71": 2.144, "Ti64": 2.15}, "bader_charge": -1.83, "N 1s shift, eV": {"r²SCAN": 0.15, "LAK": 0.15, "PBEsol": 0.16}, "parts_of_PBEsol's_shift_eV": {"initial_state": 0.13, "final_state": 0.03}, "N 1s binding energy from the Fermi level, eV": {"r²SCAN": 397.38, "LAK": 397.31, "PBEsol": 397.6}, "change_eV": {"r²SCAN": 0.1, "LAK": 0.09, "PBEsol": 0.09}, "parts_of_PBEsol's_change_eV": {"initial_state": 0.07, "final_state": 0.02}}], "near_atoms_angstrom": {"O267": [0.0, 0.0, 0.0], "Ti43": [-0.01, -0.02, -2.16], "Ti66": [-0.45, 2.13, 0.0], "Ti65": [2.14, 0.43, 0.0], "Ti73": [-2.16, -0.43, 0.05], "Ti72": [0.41, -2.17, 0.05], "Ti95": [0.04, 0.0, 2.27], "N31": [2.07, 0.4, -2.09], "N55": [1.64, 2.47, 0.06], "N38": [0.41, -2.08, -2.08], "N62": [-2.49, 1.64, 0.02], "N32": [-0.42, 2.06, -2.12], "N60": [2.48, -1.67, 0.07], "N39": [-2.06, -0.43, -2.13], "N91": [-2.07, -0.42, 2.14], "N69": [-1.67, -2.51, 0.03], "N84": [-0.42, 2.05, 2.19]}, "PBEsol's initial-state changes of the near atoms' lines, with no hole, eV": {"Ti43 2p": 0.13, "Ti66 2p": 0.09, "Ti65 2p": 0.06, "Ti73 2p": 0.06, "Ti72 2p": 0.05, "Ti95 2p": -0.04, "N31 1s": 0.03, "N55 1s": 0.06, "N38 1s": 0.02, "N62 1s": 0.04, "N32 1s": 0.03, "N60 1s": 0.07, "N39 1s": 0.05, "N91 1s": 0.04, "N69 1s": 0.03, "N84 1s": 0.04}}], "agreement_of_the_functionals_on_the_changes": {"margin": 0.1, "all methods": {"on_each_atom's_sign": {"agree": 0, "disagree": 0, "too_close_to_tell": 2}, "on_each_pair's_order": {"agree": 0, "disagree": 0, "too_close_to_tell": 1}}, "LAK against r²SCAN": {"on_each_atom's_sign": {"agree": 0, "disagree": 0, "too_close_to_tell": 2}, "on_each_pair's_order": {"agree": 0, "disagree": 0, "too_close_to_tell": 1}, "mean_difference": -0.01, "mean_absolute_difference_as_percent_of_the_mean_size": null, "mean_absolute_difference_in_changes_between_atoms_as_percent_of_their_mean_size": null}, "PBEsol against r²SCAN": {"on_each_atom's_sign": {"agree": 0, "disagree": 0, "too_close_to_tell": 2}, "on_each_pair's_order": {"agree": 0, "disagree": 0, "too_close_to_tell": 1}, "mean_difference": 0.0, "mean_absolute_difference_as_percent_of_the_mean_size": null, "mean_absolute_difference_in_changes_between_atoms_as_percent_of_their_mean_size": null}}, "median minutes for one hole on 32 CPUs, with each functional starting from the last one's orbitals": {"PBEsol": 9.8, "r²SCAN": 5.8, "LAK": 4.9}, "run_times": ["single points of the ground state in VASP, in PBEsol, then r²SCAN, then LAK, 2 runs (266 atoms): 1,215 to 2,598 s each on 32 vCPUs (AMD EPYC).", "single points with a core hole in VASP, in PBEsol, then r²SCAN, then LAK, 10 runs (266 atoms): 1,004 to 2,036 s each on 32 vCPUs (AMD EPYC, Intel Xeon)."]}